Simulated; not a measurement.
{"formula": "TaVC", "space_group": "P3m1", "property": "electric field gradients and quadrupole couplings", "method": {"name": "r²SCAN", "program": "dft", "known_error": "In our tests on 74 crystals, 83 quadrupole couplings of various elements lay typically 10% from the measured ones, and within 25% four times in five, though small ones can be far off."}, "notes": ["The gradients are for atoms at rest. Vzz is the tensor's principal value of largest size. A coupling is the size of eQVzz/h, for the isotope's tabulated quadrupole moment Q (Stone, IAEA, INDC(NDS)-0833, 2021).", "Spin–orbit coupling is left out, which can move the gradients at and beside Ta. In our tests it moved some heavy elements' by next to nothing, and Bi's in Bi₂Se₃ by over half."], "caution": "Some of these results are doubtful; see the notes after them.", "values": {"sites": {"Ta": {"Vzz_1e21_V_per_m2": -0.15, "asymmetry": 0.0, "isotope": "181Ta", "quadrupole_coupling_size_MHz": 11.5, "highest_NQR_line_MHz": 2.46}, "V": {"Vzz_1e21_V_per_m2": -3.3, "asymmetry": 0.0, "Vzz_axis": "along c", "isotope": "51V", "quadrupole_coupling_size_MHz": 4.15, "highest_NQR_line_MHz": 0.889}, "C": {"Vzz_1e21_V_per_m2": 0.1, "asymmetry": 0.0}}}, "structure": {"cell": {"a": 3.01, "c": 4.723}, "sites": [["Ta", "1a", 0, 0, 0], ["V", "1b", "1/3", "2/3", 0.4948], ["C", "1c", "2/3", "1/3", 0.7241]], "relaxed_in": "r²SCAN", "starting_structure": "a calculated one from the Alexandria database"}, "ground_state": {"method": "r²SCAN", "program": "dft", "energy_above_hull_meV_per_atom": 58, "magnetic_order": "none"}, "notes_on_the_results": {"notes": ["By Löwdin's projections, V's d orbitals hold 3.82 electrons, and dxy + dx²−y² − (dxz + dyz)/2 − dz² is −0.13, with z along the axis of Vzz. These counts move charge from anions to cations, so they compare only between sites with like neighbours, and to about 0.03 electron. A positive imbalance makes Vzz more positive, but uneven p orbitals, which aren't counted, often outweigh it.", "At Ta and C, a coarser mesh of k-points may change the gradient by up to a quarter, or by 0.04 × 10²¹ V/m² where it is small."]}, "run_times": {"this_property": ["r²SCAN single point with electric field gradients (3 atoms, 28,800 k-points): 22 s on 16 vCPUs (AMD EPYC).", "r²SCAN single point with electric field gradients (3 atoms, 12,393 k-points): 30 s on 4 vCPUs (AMD EPYC).", "r²SCAN single point (3 atoms, 6,776 k-points): 25 s on 4 vCPUs (AMD EPYC).", "Together these used 9.5 vCPU-minutes."]}}